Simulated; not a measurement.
{"material": "amorphous Hf₃₃Al₂₄La₂₃Y₂₀ oxynitride with 35% N", "family": "amorphous high-κ oxides", "design": {"base": "Hf", "second": "La", "second_percent": 23, "third": "Y", "third_percent": 20, "fourth": "Al", "fourth_percent": 24, "nitrogen": 35}, "nominal_atomic_percent": {"Al": 9.93, "Hf": 13.65, "La": 9.52, "N": 20.52, "O": 38.11, "Y": 8.27}, "method": "One cell of this glass, which learned potentials quenched from the melt and DFT then relaxed. One cell's values scatter about the glass's. Springs kept the hot anions from pairing. So fast a quench leaves more disorder than a real glass has, and the composition may really crystallise or unmix. VASP then calculated the cells in r²SCAN+rVV10 at one k-point, without spin. A cell counts as relaxed if no force is over 0.15 eV/Å. A learned potential proposes how the ions follow a strain or a field, and directions in which it slides are pinned. That can leave one cell's modulus a fifth too high. The moduli are Voigt's averages, an upper bound. Neighbours are counted within 1.32 times the cation's usual distance to its three nearest anions, and their means are over the cations. The mean bond length averages each kind of bond's median. The formation energy is from the elements' crystals and molecules, whose runs had their own cutoff and k-meshes, with no correction. The electrons' responses are plain r²SCAN's. The spectrum is of independent electrons on a finer mesh, with the empty bands raised by HSE06's shift. Tauc's line is fitted where α is 30,000 to 200,000 per cm, and no gap is given where it ends well below the cells' lowest transitions. The index is at 633 nm, from ε∞ in a finite field, with that spectrum's dispersion.", "check_against_measurements": {"summary": "Against measurements on dense films and bulk glasses of oxides and oxynitrides, this method's mean error, and its root-mean-square error in a change, were: density 1% low and 5% (45 cases); Young's modulus 18% low and 21% (29 cases); index 1% high and 3% (34 cases); dielectric constant κ 3% low and 37% (76 cases); Tauc gap 13% low and 23% (31 cases, and 1 with no value). Over amorphous materials of all sorts, they were 1% high and 2% for 50 bond lengths, and 1% high and 13% for 53 coordination numbers. No formation energy or thermal conductivity was compared.", "properties": {"density": {"bar": "met", "least_change_taken_as_resolved": "12%"}, "Young's modulus": {"bar": "missed, with an error in a change of 21% (23% among films), against a bar of 11% and 64% for predicting no change", "least_change_taken_as_resolved": "26%"}, "refractive index": {"bar": "missed, with an error in a change of 4.1% among films, against a bar of 3.5% and 19% for predicting no change", "least_change_taken_as_resolved": "7%"}, "dielectric constant κ": {"bar": "missed, with an error in a change of 37% (45% among films), against a bar of 15% and 90% for predicting no change", "least_change_taken_as_resolved": "57%"}, "Tauc gap": {"bar": "missed, with an error in a change of 23%, against a bar of 9% and 39% for predicting no change", "least_change_taken_as_resolved": "26%"}, "mean bond length": {"bar": "missed, with an error in a change of 2.7% among films, against a bar of 2% and 22% for predicting no change", "least_change_taken_as_resolved": "4%"}, "mean coordination number": {"bar": "missed, with an error in a change of 13% (15% among films), against a bar of 10% and 69% for predicting no change", "least_change_taken_as_resolved": "17%"}}}, "atoms_in_the_cell": {"Al": 10, "Hf": 13, "La": 10, "N": 20, "O": 38, "Y": 8}, "density_g_per_cm3": 6.617, "youngs_modulus_gpa": 108.169, "mean_coordination": 5.659, "mean_bond_length_angstrom": 2.246, "formation_energy_ev_per_atom": -2.885, "bulk_modulus_gpa": 105.927, "shear_modulus_gpa": 40.671, "failures": [], "structure_from_the_learned_potential": {"cubic_cell_side_angstrom": 11.165, "positions_angstrom": {"Al": [[6.243, 7.899, 9.844], [8.712, 6.663, 8.553], [2.085, 2.548, 8.027], [10.081, 6.381, 1.719], [9.473, 2.077, 4.513], [5.924, 2.083, 0.24], [1.947, 10.604, 7.478], [8.241, 2.715, 9.769], [10.953, 8.641, 4.044], [4.889, 9.689, 6.997]], "Hf": [[1.482, 3.563, 4.994], [5.6, 9.804, 0.95], [5.755, 6.846, 3.446], [3.712, 1.252, 2.299], [3.896, 6.428, 5.695], [0.9, 0.09, 4.665], [0.251, 8.575, 9.53], [4.209, 1.383, 5.429], [9.9, 9.465, 6.664], [1.503, 10.565, 1.619], [3.7, 4.641, 2.493], [7.268, 1.363, 6.311], [2.809, 3.136, 10.897]], "La": [[6.479, 3.437, 3.872], [9.117, 5.864, 4.656], [0.804, 6.401, 6.971], [9.151, 9.138, 0.971], [6.964, 9.991, 4.291], [2.557, 7.338, 0.913], [5.545, 3.977, 7.978], [7.456, 10.606, 9.063], [7.484, 5.087, 0.578], [9.854, 3.581, 7.341]], "N": [[5.563, 0.359, 10.891], [4.786, 6.089, 7.565], [7.908, 1.087, 4.335], [5.758, 0.039, 6.485], [2.863, 4.968, 0.618], [2.299, 1.266, 0.555], [1.36, 9.654, 10.871], [4.989, 8.452, 5.531], [4.09, 2.84, 3.683], [1.305, 9.335, 3.277], [0.491, 9.408, 7.729], [1.817, 1.038, 3.133], [10.248, 10.181, 4.781], [2.573, 10.868, 5.742], [3.588, 10.193, 1.521], [1.606, 0.884, 8.648], [5.714, 2.682, 6.042], [3.662, 6.592, 3.427], [5.81, 5.25, 2.215], [5.882, 8.798, 8.314]], "O": [[7.538, 7.61, 4.505], [7.225, 6.463, 9.525], [7.139, 9.009, 10.875], [11.113, 1.927, 5.317], [7.055, 2.567, 1.533], [10.381, 6.734, 9.047], [3.519, 3.051, 9.028], [4.736, 0.161, 3.782], [5.863, 5.626, 5.1], [2.647, 2.468, 6.336], [7.411, 10.425, 1.926], [8.492, 5.59, 7.157], [1.617, 4.086, 3.104], [8.932, 6.947, 0.516], [8.574, 8.219, 7.63], [9.911, 2.441, 2.879], [9.317, 4.105, 9.802], [4.7, 8.036, 10.807], [8.859, 1.302, 10.586], [10.064, 7.697, 2.865], [2.431, 5.091, 5.782], [1.731, 6.992, 9.572], [0.41, 6.341, 0.871], [5.605, 8.718, 2.694], [6.593, 3.24, 10.213], [9.152, 5.084, 2.411], [3.454, 9.893, 8.189], [7.901, 2.32, 8.085], [11.049, 4.68, 5.545], [8.723, 11.047, 7.132], [9.805, 9.799, 9.98], [2.59, 7.617, 6.667], [0.671, 3.1, 10.93], [4.446, 2.767, 0.954], [0.933, 3.954, 8.207], [10.706, 0.234, 1.27], [10.612, 7.624, 5.509], [8.627, 3.393, 5.378]], "Y": [[6.638, 7.272, 6.699], [3.282, 11.011, 10.212], [3.545, 9.345, 3.932], [3.638, 7.645, 8.643], [0.298, 5.124, 10.212], [11.111, 0.634, 10.248], [0.612, 2.546, 1.899], [8.576, 1.127, 1.828]]}}, "structure_relaxed_by_dft": {"cubic_cell_side_angstrom": 11.187, "positions_angstrom": {"Al": [[6.247, 7.943, 9.867], [8.736, 6.693, 8.593], [2.094, 2.551, 8.019], [10.063, 6.42, 1.718], [9.51, 2.098, 4.52], [5.911, 2.169, 0.299], [1.965, 10.634, 7.479], [8.241, 2.7, 9.791], [10.943, 8.675, 4.051], [4.902, 9.718, 7.0]], "Hf": [[1.478, 3.57, 5.014], [5.6, 9.786, 0.98], [5.772, 6.854, 3.457], [3.785, 1.199, 2.233], [3.913, 6.428, 5.704], [0.926, 0.076, 4.662], [0.245, 8.606, 9.522], [4.221, 1.374, 5.388], [9.934, 9.459, 6.655], [1.5, 10.556, 1.64], [3.723, 4.615, 2.44], [7.281, 1.374, 6.317], [2.8, 3.133, 10.895]], "La": [[6.513, 3.47, 3.897], [9.135, 5.891, 4.664], [0.814, 6.399, 6.983], [9.169, 9.181, 0.971], [6.991, 10.007, 4.306], [2.539, 7.373, 0.919], [5.545, 3.978, 7.989], [7.562, 10.572, 9.023], [7.492, 5.095, 0.574], [9.85, 3.63, 7.372]], "N": [[5.425, 0.435, 11.183], [4.798, 6.101, 7.586], [7.929, 1.122, 4.338], [5.782, 0.024, 6.447], [2.799, 4.969, 0.594], [2.323, 1.254, 0.556], [1.33, 9.687, 10.873], [4.987, 8.452, 5.562], [4.15, 2.783, 3.646], [1.288, 9.357, 3.318], [0.5, 9.451, 7.724], [1.865, 0.993, 3.124], [10.25, 10.214, 4.79], [2.602, 10.898, 5.739], [3.55, 10.076, 1.538], [1.625, 0.887, 8.656], [5.719, 2.685, 6.057], [3.683, 6.584, 3.427], [5.833, 5.273, 2.217], [5.888, 8.84, 8.336]], "O": [[7.558, 7.638, 4.572], [7.225, 6.504, 9.535], [7.134, 9.061, 10.895], [11.152, 1.932, 5.305], [7.085, 2.632, 1.546], [10.412, 6.731, 9.069], [3.519, 3.073, 9.023], [4.76, 0.11, 3.759], [5.899, 5.639, 5.116], [2.65, 2.464, 6.325], [7.455, 10.442, 1.941], [8.529, 5.629, 7.18], [1.684, 4.031, 3.108], [8.914, 6.985, 0.513], [8.598, 8.263, 7.698], [9.946, 2.461, 2.882], [9.311, 4.104, 9.83], [4.703, 8.084, 10.828], [8.857, 1.283, 10.603], [10.058, 7.73, 2.873], [2.454, 5.083, 5.793], [1.726, 7.024, 9.58], [0.367, 6.392, 0.864], [5.652, 8.725, 2.713], [6.59, 3.228, 10.225], [9.138, 5.124, 2.421], [3.461, 9.911, 8.19], [7.934, 2.29, 8.103], [11.073, 4.708, 5.537], [8.723, 11.034, 7.096], [9.816, 9.815, 9.98], [2.606, 7.607, 6.681], [0.657, 3.07, 10.944], [4.424, 2.875, 0.974], [0.93, 3.957, 8.205], [10.726, 0.236, 1.268], [10.617, 7.648, 5.524], [8.662, 3.409, 5.395]], "Y": [[6.648, 7.282, 6.737], [3.272, 10.976, 10.253], [3.553, 9.331, 3.94], [3.643, 7.662, 8.656], [0.317, 5.129, 10.259], [11.16, 0.658, 10.278], [0.636, 2.507, 1.912], [8.583, 1.151, 1.845]]}}, "run_times": ["melt and quench on the learned potential PET-MAD-S 1.6 (with VASP's single points, to correct its pressure), 6 runs (97 to 104 atoms): 6,064 to 10,354 s each on 4 vCPUs (AMD EPYC).", "r²SCAN+rVV10 relaxation in VASP, 6 runs (97 to 104 atoms): 412 to 1,745 s each on 16 vCPUs (AMD EPYC, Intel Xeon).", "r²SCAN response to a field in VASP, 4 runs (97 to 104 atoms): 1,541 to 4,096 s each on 16 vCPUs (AMD EPYC, Intel Xeon).", "r²SCAN+rVV10 force constants in VASP, 4 runs (97 to 104 atoms): 954 to 1,669 s each on 16 vCPUs (AMD EPYC).", "r²SCAN+rVV10 elastic constants in VASP, 6 runs (97 to 104 atoms): 1,031 to 1,891 s each on 16 vCPUs (AMD EPYC, Intel Xeon).", "HSE06 levels in VASP, 4 runs (97 to 104 atoms): 275 to 507 s each on 16 vCPUs (AMD EPYC, Intel Xeon).", "r²SCAN optical spectrum in VASP, 4 runs (97 to 104 atoms): 1,121 to 1,322 s each on 16 vCPUs (AMD EPYC, Intel Xeon)."]}